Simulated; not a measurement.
{"formula": "Ni5Al3", "space_group": "Cmmm", "property": "electron–phonon coupling and superconductivity", "method": {"name": "Harmonic phonons and their coupling to the electrons by linear response in r²SCAN, without spin–orbit coupling, and then the isotropic Eliashberg equations, with an assumed μ* of 0.13, the conventional value (arXiv:cond-mat/9604124), which we take at the phonons' root mean square energy", "program": "dft", "known_error": "In our tests on 39 superconductors it gave 0.3 to 5.5 times the measured transition temperature, and typically 1.3 times, on 20 its λ was typically 1.5 times the value inferred from experiment, and a few metals that hardly superconduct, or don't, got transitions of up to 12 K."}, "notes": ["The mesh of phonons stands for a supercell 11 Å wide. The electrons' smearing of 0.4 eV, with which the phonons were calculated, can hide a weak charge-density wave. For the sums over the Fermi surface, the phonons and their coupling were interpolated onto a much denser mesh.", "A transition temperature of zero means that none was found down to 0.1 K."], "values": {"electron_phonon_coupling_lambda": 0.19, "lambda_by_the_element_that_moves": {"Ni": 0.15, "Al": 0.04}, "three_lowest_branches_share_of_lambda_percent": 28, "most_strongly_coupled_share_of_the_zone_that_gives_half_of_lambda_percent": 43, "superconducting_temperature_K": 0.0, "superconducting_temperature_at_other_mu_star_K": {"0.10": 0, "0.16": 0}, "superconducting_temperature_anisotropic_K": 0.0, "sommerfeld_coefficient_with_phonon_enhancement_mJ_per_K2_per_mol_of_formula_units": 11, "states_of_both_spins_at_fermi_level_per_eV_per_atom": 0.47, "plasma_energy_eV": 4.1, "root_mean_square_fermi_speed_1e6_m_per_s": 0.4, "coupling_weighted_logarithmic_mean_phonon_energy_meV": 21, "coupling_weighted_root_mean_square_phonon_energy_meV": 25, "lambda_times_mean_square_phonon_energy_meV2": 120, "phonon_energy_below_which_half_of_lambda_lies_meV": 22, "highest_phonon_energy_meV": 52}, "structure": {"cell": {"a": 6.584, "b": 7.398, "c": 3.725}, "sites": [["Ni", "2a", 0, 0, 0], ["Ni", "4e", 0.25, 0.25, 0], ["Ni", "4h", 0.2762, 0, 0.5], ["Al", "2b", 0.5, 0, 0], ["Al", "4j", 0, 0.2209, 0.5]], "relaxed_in": "r²SCAN", "starting_structure": "a calculated one from the Materials Project"}, "ground_state": {"method": "r²SCAN", "program": "dft", "energy_above_hull_meV_per_atom": 0, "magnetic_order": "none"}, "notes_on_the_results": {"notes": ["With an eighth of the points on the mesh for the Fermi surface, λ comes out within 1%. The density of states on the mesh for the Fermi surface is 4% above the converged one, so λ is probably about as much too high. The figure that is given for the states at the Fermi level is the converged one, and not the mesh's. The phonons' own mesh wasn't refined. The phonons were calculated directly at none of the wavevectors that would double the primitive cell, so an instability there could be missed."]}, "run_times": {"this_property": ["r²SCAN single point, 2 runs (8 atoms): 5 s (90 k-points) and 16 s (1,000 k-points) on 4 vCPUs (AMD EPYC).", "r²SCAN relaxation (8 atoms, 448 k-points, 4 steps): 7 s on 16 vCPUs (AMD EPYC).", "r²SCAN DFPT electron–phonon coupling with its ground state, Boltzmann resistivity and Eliashberg equations (8 atoms, 9×9×9 k-mesh, 3×3×3 q-mesh, 22×22×22 fine k- and q-mesh): 15 min on 60 vCPUs (Intel Xeon).", "Together these used 15 vCPU-hours."]}}